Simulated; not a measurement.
{"formula": "Cs2CeCl4F2", "space_group": "C2/m", "property": "electric field gradients and quadrupole couplings", "method": {"name": "r²SCAN+rVV10", "program": "dft", "known_error": "In our tests on 74 crystals, 83 quadrupole couplings of various elements lay typically 10% from the measured ones, and within 25% four times in five, though small ones can be far off."}, "notes": ["The gradients are for atoms at rest. Vzz is the tensor's principal value of largest size. A coupling is the size of eQVzz/h, for the isotope's tabulated quadrupole moment Q (Stone, IAEA, INDC(NDS)-0833, 2021).", "Spin–orbit coupling is left out, which can move the gradients at and beside Ce. In our tests it moved some heavy elements' by next to nothing, and Bi's in Bi₂Se₃ by over half.", "The remaining notes are on the crystal's structure and ground state.", "The gap of a halide in r²SCAN+rVV10 is typically 25 to 35% too narrow, by our tests."], "values": {"sites": {"Cs": {"Vzz_1e21_V_per_m2": 4.62, "asymmetry": 0.51, "isotope": "133Cs", "quadrupole_coupling_size_MHz": 0.383, "highest_NQR_line_MHz": 0.08}, "Ce": {"Vzz_1e21_V_per_m2": -19.5, "asymmetry": 0.13}, "Cl": {"Vzz_1e21_V_per_m2": 3.8, "asymmetry": 0.67, "Vzz_axis": "towards a neighbouring Ce", "isotope": "35Cl", "quadrupole_coupling_size_MHz": 7.51, "highest_NQR_line_MHz": 4.03}, "F": {"Vzz_1e21_V_per_m2": 2.51, "asymmetry": 0.46}}}, "structure": {"cell": {"a": 11.936, "b": 7.576, "c": 5.843, "beta": 100.42}, "sites": [["Cs", "4i", 0.3341, 0, 0.6782], ["Ce", "2a", 0, 0, 0], ["Cl", "8j", 0.1007, 0.2534, 0.7945], ["F", "4i", 0.1398, 0, 0.2736]], "relaxed_in": "r²SCAN+rVV10", "starting_structure": "a calculated one, made by putting other elements into a structure from the Materials Project or the Crystallography Open Database and relaxing it with the learned potential PET-OMat"}, "ground_state": {"method": "r²SCAN+rVV10", "program": "dft", "energy_above_hull_meV_per_atom": 27, "magnetic_order": "none"}, "notes_on_the_results": {"notes": ["By Löwdin's projections, Cl's p orbital along the axis of Vzz holds 1.73 electrons, and the two across it 1.82 each on average. These counts move charge from anions to cations, so they compare only between sites with like neighbours, and to about 0.03 electron. In our tests an imbalance of under 0.2 electron followed the gradient poorly."]}, "run_times": {"this_property": ["r²SCAN+rVV10 single point with electric field gradients (9 atoms, 180 k-points): 27 s on 16 vCPUs (Intel Xeon).", "r²SCAN+rVV10 single point (9 atoms, 180 k-points): 13 s on 16 vCPUs (Intel Xeon).", "Together these used 11 vCPU-minutes."]}}